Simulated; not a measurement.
{"material": "amorphous Zr₆₄Ti₃₆ oxide", "nominal_atomic_percent": {"O": 66.67, "Ti": 12.0, "Zr": 21.33}, "how_its_cells_were_made": "The learned potential PET-MAD-S 1.6 cooled 6 melts of about 100 atoms (starting temperature 3500 to 4100 K) at 78 to 250 K/ps, with its pressure corrected to DFT's, to 45% of their starting temperature, and then to 300 K in a few ps. VASP, in r²SCAN+rVV10 without spin, then relaxed each glass's atoms and volume at 0 K. Springs kept the hot anions from pairing. So fast a quench leaves more disorder than a real glass has, and the composition may really crystallise or unmix.", "cell": "Number 6 of 6. One cell's values scatter about the glass's.", "atoms_in_the_cell": {"O": 68, "Ti": 12, "Zr": 22}, "structure": {"method": "A learned potential's quench, last relaxed in r²SCAN+rVV10 by our DFT code.", "cubic_cell_side_angstrom": 10.606, "positions_angstrom": {"O": [[3.85, 1.2, 10.41], [3.94, 9.23, 0.86], [6.21, 1.41, 6.76], [9.59, 7.87, 7.98], [0.45, 2.41, 6.42], [5.05, 8.21, 7.14], [4.66, 3.0, 7.74], [4.59, 10.49, 5.74], [9.51, 10.08, 6.23], [4.48, 2.74, 4.36], [1.74, 7.14, 5.23], [9.85, 1.3, 4.59], [9.01, 4.82, 3.82], [1.52, 10.02, 10.22], [0.13, 9.09, 1.85], [6.15, 6.61, 2.45], [7.28, 9.72, 4.93], [4.33, 6.22, 5.76], [1.93, 0.3, 2.31], [8.69, 1.81, 7.7], [6.54, 9.21, 1.33], [0.49, 4.85, 5.63], [7.4, 9.85, 7.5], [2.07, 2.52, 0.93], [10.6, 5.29, 8.58], [3.81, 5.99, 3.34], [8.23, 4.13, 8.95], [2.62, 1.08, 7.5], [2.5, 8.38, 2.93], [9.0, 1.98, 0.42], [8.61, 3.24, 5.76], [8.53, 10.27, 2.5], [10.48, 2.44, 2.46], [4.26, 5.7, 0.54], [1.82, 3.64, 3.68], [2.62, 3.42, 9.12], [6.39, 4.66, 4.14], [5.79, 3.34, 10.11], [4.61, 5.62, 8.41], [8.97, 5.56, 6.81], [2.26, 5.86, 7.24], [6.2, 1.11, 1.39], [6.96, 1.61, 3.98], [10.2, 7.51, 10.4], [1.64, 4.84, 0.42], [7.77, 6.79, 0.34], [0.24, 0.08, 8.27], [2.18, 7.47, 0.65], [0.91, 6.16, 2.73], [1.47, 8.04, 8.16], [9.0, 7.38, 2.65], [9.18, 9.89, 10.08], [9.8, 7.55, 5.33], [7.23, 7.03, 8.12], [0.7, 9.81, 4.3], [4.42, 0.39, 3.07], [9.66, 5.04, 0.83], [6.95, 6.83, 5.44], [5.11, 10.09, 9.02], [7.23, 3.69, 1.85], [7.19, 1.3, 9.52], [0.14, 2.4, 9.35], [2.41, 1.15, 4.78], [4.5, 3.15, 1.99], [2.36, 9.43, 6.15], [4.98, 8.46, 3.83], [6.54, 4.59, 6.81], [2.96, 3.7, 6.12]], "Ti": [[5.63, 10.01, 7.31], [7.88, 4.93, 5.42], [9.1, 1.01, 9.39], [2.0, 9.31, 1.25], [7.09, 2.38, 0.52], [3.33, 4.39, 7.77], [5.98, 3.07, 3.33], [5.82, 6.29, 7.25], [5.06, 10.53, 0.17], [5.44, 6.7, 4.2], [0.18, 8.95, 9.1], [0.76, 6.3, 0.91]], "Zr": [[7.97, 5.64, 2.11], [3.14, 9.85, 4.21], [3.78, 3.83, 0.23], [10.42, 3.34, 4.39], [8.23, 8.35, 6.37], [0.32, 7.83, 3.68], [9.88, 3.6, 7.55], [2.02, 1.29, 9.32], [4.08, 1.84, 6.15], [2.96, 2.08, 2.88], [2.52, 5.22, 4.82], [6.4, 10.26, 3.13], [0.17, 3.32, 0.64], [3.07, 7.75, 6.87], [6.62, 2.94, 8.21], [8.55, 8.65, 1.08], [8.77, 6.16, 9.25], [4.13, 7.23, 1.7], [10.36, 0.38, 2.85], [0.79, 0.37, 6.16], [8.07, 0.89, 5.8], [0.28, 6.53, 6.86]]}}, "density": {"method": "The volume that VASP's r²SCAN+rVV10 gave after the learned potential's quench.", "known_error": "It was 4% from the measured density (root mean square) in 45 oxide glasses and dense films.", "g_per_cm3": 5.11}, "thermal_conductivity": {"method": "Calculated by the harmonic theory of Allen and Feldman, in r²SCAN+rVV10 without spin, by our plane-wave PAW DFT code. That relaxed the cell's atoms again at its volume, to 0.003 eV/Å, and found its force constants by perturbation theory, at 500 eV and Γ. They were interpolated to 4×4×4 wavevectors, with the long-ranged forces of the Born charges. A mode's diffusivity sums its couplings to the others by the heat flux, and we gave that sum's delta function a Gaussian's standard deviation of 1.2 meV, which is four spacings of the lower half of the modes. The modes have Bose–Einstein statistics, and the structure is frozen at every temperature. Anharmonicity, the long free paths of sound waves, any electrons' heat and a film's interfaces are left out.", "known_error": "It usually reads low, and it failed its check on films. For about 55 bulk oxide glasses at room temperature, it gave a median 0.8 of the measured value, and 0.65 to 1.1 for eight in ten. About a quarter of those were measured as diffusivities, which we multiplied by our own heat capacities. For 19 oxide and nitride films the median was 0.8 too, but that range was 0.5 to 1.6, and it predicted the changes between one laboratory's films no better than assuming none. In–Zn and In–Ga–Zn oxides read 0.45 to 0.75, and no oxide of Hf or Zr could be checked. Other temperatures are nearly unchecked, and the cold values can be much lower still, as Si₃N₄'s was at 100 K.", "at_300_k_w_per_m_k": 1.16, "along_x_y_and_z_at_300_k_w_per_m_k": [1.13, 1.23, 1.13], "by_temperature_w_per_m_k": {"100 K": 0.529, "150 K": 0.774, "200 K": 0.95, "250 K": 1.07, "300 K": 1.16, "400 K": 1.27, "500 K": 1.33, "600 K": 1.37}}, "dielectric_response": {"method": "Perturbation theory in r²SCAN+rVV10 by our DFT code, on a shifted 2×2×2 mesh, with the ions' part from the harmonic modes at Γ. One soft mode can dominate that part in a cell.", "known_error": "These weren't themselves checked against measurements. In 356 oxide cells both constants were a median 2% above those of a method in VASP, whose static constant erred by about 25% against measured oxides. That one was 1.6 to 1.8 times too high for five of nine films with much La or Zr, and only 0.4 to 0.6 of the four highest measured constants, those of Nb₂O₅, SrTa₂O₆, LaLuO₃ and a bismuth borate.", "electronic_dielectric_constant": 5.16, "static_dielectric_constant": 25.9, "mean_born_charges_e": {"O": -2.63, "Ti": 5.1, "Zr": 5.34}}, "notes_on_the_results": {"remarks": ["1 of the 6 melts showed Bragg peaks at first, and ended amorphous only when cooled again, faster."]}, "run_times": ["r²SCAN+rVV10 relaxation, perturbation theory with a field and Allen–Feldman sums in our DFT code (102 atoms): 625 s on 16 vCPUs (AMD EPYC)."]}